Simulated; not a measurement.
{"formula": "Rb2KGaF6", "space_group": "Fm-3m", "property": "Seebeck coefficient against doping and temperature", "of": {"carriers": "holes"}, "method": {"name": "Boltzmann equation at a constant relaxation time, on r²SCAN's bands with spin–orbit coupling", "program": "The DFT code and BoltzTraP2 26.3.1", "known_error": "In our only tests with gaps over 1 eV in r²SCAN, on three oxides and TiCoSb, whose gaps reach 2.2 eV, it fell short of all 14 measured coefficients, typically by a third."}, "notes": ["BoltzTraP2 interpolated the bands from 36 k-points that symmetry leaves distinct, and misses further points near the edges by about 1 meV.", "Each mass is that of one parabolic band with as many holes and the same conductivity or Seebeck coefficient.", "While one sign of carrier conducts, the coefficient depends on how the relaxation time changes with energy, and not on its length. The second set of values has scattering in proportion to the density of states, which in doped crystals missed measurements by more, nearly always falling short, and sometimes had the wrong sign.", "Doping only moves the Fermi level in the static crystal's bands, which is crude at 10²¹ per cm³. Phonon drag and polarons are left out, and whether the crystal can be so doped or so heated isn't calculated.", "The remaining notes are on the crystal's structure and ground state.", "The gap of a halide in r²SCAN is typically 25 to 35% too narrow, by our tests."], "caution": "Some of these results are doubtful; see the notes after them.", "values": {"net_doping_per_cm3": [1e+18, 1e+19, 1e+20, 1e+21], "seebeck_coefficient_microvolt_per_K": {"300 K": [854, 655, 457, 258], "600 K": [897, 699, 500, 301], "900 K": [919, 721, 522, 323]}, "seebeck_coefficient_with_scattering_by_density_of_states_microvolt_per_K": {"300 K": [821, 623, 425, 231], "600 K": [895, 697, 498, 301], "900 K": [927, 729, 530, 332]}, "conductivity_over_relaxation_time_1e18_per_ohm_m_s": {"300 K": [0.0025, 0.025, 0.25, 2.5], "600 K": [0.0017, 0.017, 0.17, 1.7], "900 K": [0.0013, 0.013, 0.13, 1.3]}, "fermi_level_below_the_valence_band_top_eV": {"300 K": [-0.2, -0.14, -0.08, -0.02], "600 K": [-0.45, -0.34, -0.22, -0.09], "900 K": [-0.72, -0.54, -0.36, -0.18]}, "conductivity_mass_in_electron_masses": {"300 K": [11, 11, 11, 11], "600 K": [17, 17, 17, 17], "900 K": [22, 22, 22, 22]}, "seebeck_mass_in_electron_masses": {"300 K": [16, 16, 16, 16], "600 K": [11, 11, 11, 11], "900 K": [9.0, 9.0, 9.0, 8.8]}, "highest_power_factor_over_relaxation_time_1e10_W_per_m_K2_s": {"300 K": 16, "600 K": 15, "900 K": 13}, "doping_at_that_power_factor_per_cm3": {"300 K": 1e+21, "600 K": 1e+21, "900 K": 1e+21}, "seebeck_coefficient_at_that_power_factor_microvolt_per_K": {"300 K": 258, "600 K": 301, "900 K": 323}, "gap_of_these_bands_eV": 7.1}, "structure": {"cell": {"a": 8.79}, "sites": [["Rb", "8c", 0.25, 0.25, 0.25], ["K", "4a", 0, 0, 0], ["Ga", "4b", 0.5, 0.5, 0.5], ["F", "24e", 0.2843, 0, 0]], "relaxed_in": "r²SCAN", "starting_structure": "a calculated one from the Materials Project"}, "ground_state": {"method": "r²SCAN", "program": "dft", "energy_above_hull_meV_per_atom": 0, "magnetic_order": "none"}, "notes_on_the_results": {"notes": ["The holes are so heavy that they may hop rather than move in bands, which the calculation assumes.", "The bands have a gap of 7.10 eV, against a gap of 7.11 eV without spin–orbit coupling.", "Within 0.3 eV of their top, the valence bands have maxima at Γ (one valley, shared by 2 bands), at Γ (one valley, 0.03 eV lower) and at a point near k = (0.51, 0.51, 0.01) (12 valleys, 0.29 eV lower). Here k is in the reciprocal axes of the conventional cell. Valleys with a barrier of under 15 meV between them count as one.", "The highest power factor is sought among the dopings of 10¹⁷ to 10²¹ per cm³ that give the coefficient the carriers' own sign, and leave the Fermi level within 0.5 eV of the gap. At 300, 600 and 900 K it is still rising at one of those limits."]}, "run_times": {"this_property": ["r²SCAN+SOC single point with band energies, 2 runs (10 atoms, 4×4×4 k-mesh): 7 s (bands at 16 k-points) and 15 s (bands at 38 k-points) on 16 vCPUs (Intel Xeon).", "r²SCAN+SOC single point with band energies (10 atoms, 4×4×4 k-mesh, bands at 10 k-points): 16 s on 4 vCPUs (Intel Xeon).", "BoltzTraP2, band interpolation and Boltzmann transport (10 atoms, 13 bands, 36 irreducible k-points): 7 s on 4 vCPUs (AMD EPYC).", "BoltzTraP2, band interpolation and search for valleys (10 atoms, 13 bands, 36 irreducible k-points): 3 s on 4 vCPUs (AMD EPYC).", "Together these used 7.6 vCPU-minutes."]}}